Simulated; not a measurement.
{"formula": "Ac2(CN2)S2", "space_group": "C2/m", "property": "phonon spectrum", "method": {"name": "harmonic phonons by finite displacements in r²SCAN", "program": "The DFT code for the forces and phonopy 4.13 for the interpolation, with our own scripts for the force constants and sums", "known_error": "In our tests of r²SCAN on insulators without moments, the highest optical frequency at Γ, without any longitudinal shift, was typically 1.3% from the measured one (91 crystals) and the entropy at 298 K 1.2% (62), with nine in ten within about 6 and 4%, but one soft polar mode was 30% too low."}, "notes": ["The force constants are from frozen waves at 14 distinct wavevectors, on a superlattice that is at least 17 Å across.", "The LO–TO splitting is from Born charges and ε∞ found by perturbation theory with r²SCAN.", "The optical frequencies at Γ are without the shift of the longitudinal modes.", "The sums over the modes are given whether or not the crystal survives to each temperature, and leave out anharmonicity and thermal expansion.", "An instability between the calculated wavevectors could be missed, as could a weak one to a uniform strain.", "The Debye temperature is that of a Debye spectrum with the same mean frequency, and can lie far from the usual one, which rests on the sound waves.", "The dispersion's lines are in the reciprocal axes of the conventional cell, and run from Γ up to the wave that doubles the primitive cell. A point with * is interpolated, which is least sure for the lowest branches, and can make a real mode imaginary. At ζ = 0 the longitudinal modes have their shift for that direction.", "Wavevectors q are in the reciprocal axes of the conventional cell.", "The vibrations are calculated without spin–orbit coupling, which can shift them with such heavy atoms.", "The remaining notes are on the crystal's structure and ground state.", "The gap in r²SCAN is typically 20 to 30% too narrow, by our tests."], "values": {"has_imaginary_modes": false, "highest_frequency_cm-1": 2079, "optical_frequencies_at_gamma_cm-1": [68, 73, 121, 168, 175, 196, 203, 211, 220, 233, 247, 261, 270, 274, 658, 660, 1291, 2016], "highest_longitudinal_frequency_at_gamma_cm-1": 2079, "frequencies_at_zone_boundary_cm-1": {"q = (0, 0, 1/2)": [41, 52, 53, 58, 78, 87, 176, 190, 195, 216, 226, 226, 253, 260, 260, 277, 288, 660, 667, 1291, 2024], "q = (1, 0, 0)": [41, 63, 69, 92, 111, 125, 172, 192, 194, 195, 201, 214, 225, 236, 249, 283, 325, 656, 659, 1291, 2075], "q = (1/2, 1/2, 1/2)": [51, 65, 65, 79, 111, 134, 168, 183, 196, 196, 206, 216, 241, 243, 261, 280, 307, 655, 663, 1291, 2024], "q = (1, 0, 1/2)": [57, 59, 62, 66, 118, 134, 168, 173, 192, 196, 212, 214, 233, 238, 250, 290, 318, 656, 659, 1291, 2064], "q = (1/2, 1/2, 0)": [62, 71, 79, 88, 107, 121, 168, 184, 192, 205, 211, 226, 236, 251, 261, 273, 301, 655, 665, 1291, 2026]}, "dispersion_cm-1": {"(ζ, 0, 0)": {"ζ = 0": [0, 0, 0, 68, 73, 121, 168, 175, 196, 211, 220, 227, 247, 261, 270, 272, 312, 660, 660, 1291, 2070], "ζ = 1/4*": [16, 23, 43, 68, 79, 118, 171, 176, 194, 211, 216, 229, 231, 260, 265, 286, 312, 659, 660, 1291, 2071], "ζ = 1/2": [28, 43, 69, 78, 95, 111, 175, 178, 192, 209, 211, 212, 231, 252, 256, 291, 316, 658, 660, 1291, 2073], "ζ = 3/4*": [37, 57, 69, 94, 108, 115, 173, 188, 192, 198, 204, 213, 230, 239, 251, 286, 322, 657, 659, 1291, 2074], "ζ = 1": [41, 63, 69, 92, 111, 125, 172, 192, 194, 195, 201, 214, 225, 236, 249, 283, 325, 656, 659, 1291, 2075]}, "(0, ζ, 0)": {"ζ = 0": [0, 0, 0, 68, 73, 121, 168, 196, 203, 211, 220, 233, 247, 261, 270, 274, 283, 658, 666, 1291, 2016], "ζ = 1/4*": [33, 43, 71, 72, 90, 113, 173, 183, 194, 204, 223, 238, 247, 254, 267, 276, 284, 656, 666, 1291, 2012], "ζ = 1/2": [61, 74, 75, 100, 107, 112, 171, 173, 189, 213, 223, 228, 238, 239, 247, 289, 297, 655, 665, 1291, 2024], "ζ = 3/4*": [65, 66, 88, 97, 105, 114, 171, 174, 191, 209, 213, 224, 228, 235, 239, 297, 312, 656, 662, 1290, 2056], "ζ = 1": [41, 63, 69, 92, 111, 125, 172, 192, 194, 195, 201, 214, 225, 236, 249, 283, 325, 656, 659, 1291, 2075]}, "(0, 0, ζ)": {"ζ = 0": [0, 0, 0, 68, 73, 121, 175, 196, 201, 211, 220, 232, 247, 261, 267, 270, 287, 660, 667, 1291, 2023], "ζ = 1/8*": [13, 15, 21, 67, 72, 118, 175, 194, 201, 212, 221, 231, 248, 261, 264, 272, 288, 660, 667, 1291, 2023], "ζ = 1/4*": [25, 30, 41, 65, 69, 110, 175, 192, 198, 214, 223, 229, 250, 261, 261, 275, 288, 660, 667, 1291, 2023], "ζ = 3/8*": [36, 42, 57, 61, 68, 98, 176, 190, 196, 215, 225, 227, 252, 260, 260, 277, 288, 660, 667, 1291, 2023], "ζ = 1/2": [41, 52, 53, 58, 78, 87, 176, 190, 195, 216, 226, 226, 253, 260, 260, 277, 288, 660, 667, 1291, 2024]}}, "density_of_states": {"bin_width_cm-1": 200, "percent_of_modes": [45, 36, 0, 10, 0, 0, 5, 0, 0, 0, 5]}, "mean_frequency_cm-1": 364, "mean_frequency_by_element_cm-1": {"Ac": 90, "C": 846, "N": 548, "S": 212}, "debye_temperature_of_the_mean_frequency_K": 698, "widest_gap_cm-1": 720, "branch_groups": [{"branches": 6, "range_cm-1": [0, 134], "kinetic_energy_percent": {"Ac": 93}}, {"branches": 11, "range_cm-1": [168, 325], "kinetic_energy_percent": {"S": 52, "N": 36}}, {"branches": 2, "range_cm-1": [655, 668], "kinetic_energy_percent": {"C": 66, "N": 34}}, {"branches": 1, "range_cm-1": [1290, 1292], "kinetic_energy_percent": {"N": 100}}, {"branches": 1, "range_cm-1": [2012, 2079], "kinetic_energy_percent": {"C": 71, "N": 29}}], "zero_point_energy_meV_per_atom": 67.6, "vibrational_free_energy_meV_per_atom": {"50 K": 67, "100 K": 64, "200 K": 48, "298 K": 24, "600 K": -88, "1000 K": -291}, "vibrational_entropy_J_per_K_mol_atoms": {"50 K": 3.3, "100 K": 9.4, "200 K": 20.0, "298 K": 27.6, "600 K": 42.5, "1000 K": 54.4}, "isochoric_heat_capacity_J_per_K_mol_atoms": {"50 K": 5.7, "100 K": 12.2, "200 K": 17.9, "298 K": 20.0, "600 K": 22.6, "1000 K": 23.8}, "isochoric_specific_heat_at_298_K_J_per_g_K": 0.251, "mean_on_site_force_constant_N_per_m": {"Ac": 133, "C": 847, "N": 466, "S": 90}, "rms_displacement_along_one_axis_at_298_K_Å": {"Ac": 0.086, "C": 0.092, "N": 0.102, "S": 0.098}, "rms_displacement_along_one_axis_at_0_K_Å": {"Ac": 0.032, "C": 0.058, "N": 0.064, "S": 0.053}, "rms_displacement_by_axis_at_298_K_Å": {"Ac": {"a": 0.083, "b": 0.086, "c": 0.089}, "C": {"a": 0.082, "b": 0.099, "c": 0.092}, "N": {"a": 0.086, "b": 0.112, "c": 0.103}, "S": {"a": 0.087, "b": 0.103, "c": 0.102}}}, "structure": {"cell": {"a": 9.623, "b": 4.473, "c": 7.314, "beta": 97.7}, "sites": [["Ac", "4i", 0.3204, 0, 0.2505], ["C", "2a", 0, 0, 0], ["N", "4i", 0.1158, 0, 0.9464], ["S", "4i", 0.3675, 0, 0.6627]], "relaxed_in": "r²SCAN", "starting_structure": "a calculated one from the Alexandria database"}, "ground_state": {"method": "r²SCAN", "program": "dft", "energy_above_hull_meV_per_atom": 0, "magnetic_order": "none"}, "notes_on_the_results": {"notes": ["The zone's boundary is listed only where a wave doubles the cell. The softest mode there has 86% of its kinetic energy on Ac, and moves the atoms mostly along b."]}, "run_times": {"this_property": ["r²SCAN single point, 65 runs: from 36 s (7 atoms, 96 k-points) to 2.6 min (14 atoms, 48 k-points) on 4 vCPUs (Intel Xeon), summing to 1.7 h.", "r²SCAN single point, 70 runs (28 atoms, 24 k-points): 20 to 90 s each on 16 vCPUs, summing to 47 min.", "r²SCAN DFPT permittivity and Born charges with their ground state (7 atoms, 64 k-points, 64-point k-mesh for the field's response in a reduced basis, 256-point k-mesh for the sum of the electric susceptibility): 2.0 min on 16 vCPUs (Intel Xeon).", "phonopy, phonon spectrum and thermal properties from given force constants (7 atoms): 4 s on 4 vCPUs (AMD EPYC).", "phonopy, phonon density of states from given force constants (7 atoms): 3 s on 4 vCPUs (AMD EPYC).", "phonopy, phonon dispersion from given force constants (7 atoms): 2 s on 4 vCPUs (AMD EPYC).", "Together these used 20 vCPU-hours."]}}